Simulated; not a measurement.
{"formula": "Ba2VF6", "space_group": "P2_1/c", "property": "magnetic ground state among collinear orders", "method": {"name": "r²SCAN+U (U = 1 eV on V)", "program": "dft", "known_error": "On oxides and halides with a U in our tests, it told rightly whether a magnet has a net moment or is an antiferromagnet in 158 of 184, missed measured ordered moments by 0.3 μB on average, and gave an order to 10 of 11 that really have none. Its competing phases and elements may have used one too. Put on one zero, their energies agreed within 0.13 meV per atom in nine of ten, but about one magnetic run in fifty ended in another state."}, "notes": ["The moments are spins alone, and a site's is that within a sphere whose radius is about 0.4 of its atom's shortest bond.", "In our tests on five chlorides and bromides, the gap in r²SCAN with a U was up to 1.5 eV too narrow. We have tested no fluoride, whose gap may be several eV too narrow."], "caution": "Some of these results are doubtful; see the notes after them.", "structure": {"cell": {"a": 5.43, "b": 7.008, "c": 9.361, "beta": 120.17}, "sites": [["Ba", "4e", 0.2866, 0.0984, 0.7338], ["V", "2a", 0, 0, 0], ["F", "4e", 0.1573, 0.0388, 0.249], ["F", "4e", 0.1889, 0.7289, 0.0596], ["F", "4e", 0.36, 0.1458, 0.0408]], "relaxed_in": "r²SCAN+U (U = 1 eV on V)", "starting_structure": "a calculated one from the Alexandria database"}, "values": {"magnetic_order": "ferromagnetic", "kind_of_order_is_decided_in_this_method": false, "net_moment_μB_per_formula_unit": 3.0, "magnetisation_T": 0.23, "site_moments_μB": {"V": 2.22}, "list_of_orders": [{"order": "spins opposed in all of the V–V pairs at 5.43 Å, half at 5.85 Å and all at 7.01 Å", "energy_meV_per_magnetic_atom": -0.3}, {"order": "spins opposed in all of the V–V pairs at 5.43 Å, none at 5.85 Å and none at 7.01 Å", "energy_meV_per_magnetic_atom": -0.3}, {"order": "spins opposed in all of the V–V pairs at 5.43 Å, half at 5.85 Å and none at 7.01 Å", "energy_meV_per_magnetic_atom": -0.2}, {"order": "spins opposed in all of the V–V pairs at 5.43 Å, all at 5.85 Å and none at 7.01 Å", "energy_meV_per_magnetic_atom": -0.2}, {"order": "parallel spins", "energy_meV_per_magnetic_atom": 0}]}, "ground_state": {"method": "r²SCAN+U", "program": "dft", "energy_above_hull_meV_per_atom": 37}, "notes_on_the_results": {"notes": ["By their coarse meshes of k-points, the list's energies can be several meV off.", "The lowest orders that were compared lie within 1 meV per magnetic atom of each other, so in this method the crystal would order only below about 10 K, if at all, unless other pairs of spins couple more strongly.", "The magnetic order is undecided, since the lowest states are too close to rank with confidence. One of them has opposed spins and no net moment, and the values are for another.", "No state is clearly lower than this one, of those found from nine collinear starts. The list's distances and energies, per V, are from rougher runs with fewer k-points, on the structure relaxed from parallel spins. With the full k-points, and relaxed only where that promised a gain, the best other state lies 0.3 meV per V lower. That is so slight that parallel spins are shown by convention. The gap depends on the order: in r²SCAN+U and on the same k-points, another state, with opposed spins and no net moment, has a gap that is 0.09 eV wider. The list leaves out further states, from 0.0 up."]}}